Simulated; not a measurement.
{"formula": "P", "space_group": "Pmna", "property": "optical response and colour of a metal", "method": {"name": "r²SCAN+rVV10", "program": "dft", "known_error": "In our tests on 21 metals, its reflectance near 633 nm missed the measured one by 4 percentage points in the median, but by 19 to 28 in copper, TiN and AuAl₂, and in an earlier test by 38 in VN."}, "notes": ["The spectrum is that of independent particles, without local fields or spin–orbit coupling. The free electrons' damping isn't calculated, but taken as 0.1 eV. The transitions between bands are smeared by 0.1 eV, and their lifetimes, which would smooth peaks and dips, are left out.", "A reflectance is a flat surface's at normal incidence, and the colour is that of its mirror reflection in daylight. They and ε are means over polarisations. The film is free-standing and has that mean ε, and the sunlight is AM1.5G. The sphere is far smaller than the wavelength, and a value for a range is a mean over photon energy.", "Local fields would change ε most for light polarised perpendicular to its layers."], "caution": "Some of these results are doubtful; see the notes after them.", "structure": {"cell": {"a": 3.294, "b": 5.676, "c": 4.47}, "sites": [["P", "4h", 0, 0.1871, 0.0852]], "relaxed_in": "r²SCAN+rVV10", "starting_structure": "a calculated one from the Alexandria database"}, "values": {"unscreened_plasma_energy_of_free_electrons_eV": null, "polarisation_of_plasmon_and_onset": "none, as they are those of the mean ε", "lowest_plasmon_eV": null, "interband_onset_eV": null, "reflectance_percent": {"450 nm": 34, "550 nm": 34, "633 nm": 34, "650 nm": 33}, "permittivity_at_633_nm": {"ε1": 13, "ε2": 2.8}, "interband_ε2": {"0.5 eV": 3.3, "0.75 eV": 2.3, "1 eV": 1.9, "1.25 eV": 1.8, "1.5 eV": 1.7, "2 eV": 3.0, "3 eV": 5.9, "5 eV": 17}, "colour_CIELAB": {"L*": 65, "a*": 0, "b*": 0, "C*": 0}, "sunlight_absorbed_by_an_opaque_piece_percent": 68, "daylight_through_a_10_nm_film_percent": 51, "width_of_hyperbolic_range_eV": 0.0, "absorption_of_a_small_sphere_in_water_um2_per_um3": {"400 to 700 nm": 4.3, "700 to 1350 nm": 1.1}, "mean_interband_ε2_from_800_to_2500_nm": 2.1}, "ground_state": {"method": "r²SCAN+rVV10", "program": "dft", "energy_above_hull_meV_per_atom": 29, "magnetic_order": "none"}, "notes_on_the_results": {"notes": ["In this method it is a semimetal, whose few free carriers depend on how the Fermi level is smeared. Their plasma energy comes out about 0.4 eV (0.1 along a, 0.2 along b and 0.7 along c), which is too rough to count as a value, and the plasmon gets none either.", "Up to 8 eV, the mean ε₂ of the transitions between bands has local peaks of 16 at 4.1 eV, 17 at 4.9 eV and 18 at 5.6 eV. It is already over 1 at 0.3 eV, the lowest energy that is looked at, so no onset is given.", "At 633 nm, depending on the polarisation, it reflects 36% along a, 30% along b and 35% along c, a contrast of 6 points.", "The absorption of a small sphere of it in water has no strong, clear peak between 0.5 and 5 eV, but rises to 23 μm² per μm³ by 5 eV. The sphere's plasmon needs ε₁ near −3.5 and a small ε₂.", "From 5.41 eV to 7.13 eV, ε₁ is negative for one polarisation and positive for another, and that is the widest of several such stretches. But to count as hyperbolic it has to be larger in size than ε₂ in both, and no such range is 0.05 eV wide. Within that stretch it comes nearest at 6.44 eV, where ε is −7.5 + 8.4i along a, 3.6 + 9.9i along b and −4.0 + 8.7i along c.", "The remaining notes are on the crystal's structure and ground state.", "The crystal lies 29 meV per atom above another structure of this formula, in space group P2/c.", "The ground state's bands, in r²SCAN+rVV10, touch or overlap only slightly, and that functional can close a real gap."]}, "run_times": {"this_property": ["r²SCAN+rVV10 single point with independent-particle optics (4 atoms, 378 k-points, 25 empty bands): 4.2 min on 4 vCPUs (AMD EPYC)."]}}